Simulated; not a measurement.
{"formula": "MgPd6Au5", "space_group": "Immm", "property": "electric field gradients and quadrupole couplings", "method": {"name": "r²SCAN", "program": "dft", "known_error": "In our tests on 74 crystals, 83 quadrupole couplings of various elements lay typically 10% from the measured ones, and within 25% four times in five, though small ones can be far off."}, "notes": ["Spin–orbit coupling is left out, which can move the gradients at and beside Au. In our tests it moved some heavy elements' by next to nothing, and Bi's in Bi₂Se₃ by over half."], "caution": "Some of these results are doubtful; see the notes after them.", "structure": {"cell": {"a": 4.118, "b": 7.612, "c": 12.305}, "sites": [["Mg", "2a", 0, 0, 0], ["Pd", "4h", 0, 0.2526, 0.5], ["Pd", "8l", 0, 0.2481, 0.1657], ["Au", "2d", 0.5, 0, 0.5], ["Au", "4i", 0, 0, 0.3333], ["Au", "4j", 0.5, 0, 0.1645]], "relaxed_in": "r²SCAN", "starting_structure": "a calculated one from the Alexandria database"}, "values": {"sites": null}, "ground_state": {"method": "r²SCAN", "program": "dft", "energy_above_hull_meV_per_atom": 10, "magnetic_order": "none"}, "notes_on_the_results": {"notes": ["The gradients are for atoms at rest. Vzz is the tensor's principal value of largest size, in 10²¹ V/m², and η its asymmetry. C_Q is the size of eQVzz/h, for ¹⁹⁷Au, which has spin 3/2 and Q = +547 mb (Stone, IAEA, INDC(NDS)-0833, 2021). A site's number counts its element's sites in the structure's order. None is given as a value, since a gradient at Au didn't settle.", "The gradient at Au1 didn't settle, since its Vzz of about +1.14 changes by 0.35 on a coarser mesh of k-points.", "The gradient at Au2 didn't settle, since its Vzz of about −0.89 changes by 0.44 on a coarser mesh of k-points.", "At Au3, Vzz = −4.61 along b and η = 0.37, so ¹⁹⁷Au has C_Q = 61.0 MHz and its NQR line at 31.2 MHz. A coarser mesh of k-points changes it by 10%.", "By Löwdin's projections, Au3's d orbitals hold 9.75 electrons, and dxy + dx²−y² − (dxz + dyz)/2 − dz² is 0.00, with z along the axis of Vzz. These counts move charge from anions to cations, so they compare only between sites with like neighbours, and to about 0.03 electron. A positive imbalance makes Vzz more positive, but uneven p orbitals, which aren't counted, often outweigh it.", "Vzz at other sites: Mg +0.09, Pd1 −2.69, Pd2 +2.23.", "At another element's site that isn't called unsure, a coarser mesh of k-points may change the gradient by up to a quarter, or by 0.04 × 10²¹ V/m² where it is small."]}, "run_times": {"this_property": ["r²SCAN single point with electric field gradients, 2 runs (12 atoms, 800 eV cutoff): 25 s (540 k-points) and 51 s (1,080 k-points) on 16 vCPUs (AMD EPYC).", "r²SCAN single point (12 atoms, 540 k-points): 22 s on 16 vCPUs (AMD EPYC).", "Together these used 26 vCPU-minutes."]}}